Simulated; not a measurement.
{"formula": "TlVW2O8", "space_group": "P-3m1", "property": "refractive index and optical absorption", "method": {"name": "r²SCAN+U by independent particles, moved to HSE06's gap, without excitons, local fields, phonons or spin–orbit coupling", "program": "dft", "known_error": "We have no test on magnets, and in our tests on 54 other crystals with direct gaps over 1.2 eV, it missed the refractive index measured below the gap by 3% on average."}, "notes": ["The onsets share the error of HSE06's gap. In our tests on seven magnetic oxides of Ti or V, HSE06's gap was 0.9 to 2.2 eV wider than the measured one.", "The remaining notes are on the crystal's structure and ground state.", "In our tests on oxides, the gap in r²SCAN with a U missed measured ones by 0.5 eV on average, and was about as often too wide as too narrow.", "r²SCAN+U can choose the wrong magnetic order, or give one to a crystal that really has none."], "caution": "Some of these results are doubtful; see the notes after them.", "structure": {"cell": {"a": 5.724, "c": 7.368}, "sites": [["Tl", "1a", 0, 0, 0], ["V", "1b", 0, 0, 0.5], ["W", "2d", "1/3", "2/3", 0.2636], ["O", "2d", "1/3", "2/3", 0.0272], ["O", "6i", 0.1622, 0.8378, 0.3408]], "relaxed_in": "r²SCAN+U (U = 1 eV on V and 3 eV on W)", "starting_structure": "a calculated one from the Open Quantum Materials Database"}, "values": {"refractive_index_at_long_wavelengths": 1.9, "electronic_permittivity": 3.63, "refractive_index_at_589_nm": 1.95, "refractive_index_at_589_nm_by_polarisation": {"across c": 1.94, "along c": 1.96}, "birefringence_at_long_wavelengths": 0.019, "birefringence_at_589_nm": 0.015, "abbe_number": 28, "onset_of_direct_absorption_at_1_per_μm_eV": 4.14, "onset_above_band_gap_eV": 1.18, "onset_of_direct_absorption_at_10_per_μm_eV": 4.63, "direct_absorption_at_589_nm_per_μm": 0, "efficiency_of_an_ideal_solar_cell_0.5_μm_thick_by_direct_absorption_percent": 1.0}, "ground_state": {"method": "r²SCAN+U", "program": "dft", "energy_above_hull_meV_per_atom": 42, "magnetic_order": "antiferromagnetic"}, "notes_on_the_results": {"notes": ["Every transition is moved up by 1.49 eV, which makes the least direct gap 2.97 eV, as in HSE06. That is also its band gap.", "The transition across r²SCAN+U's least direct gap is forbidden or nearly so: its Kane energy 2|p|²/m is under 0.01 eV. No transition at that point up to 3.0 eV higher has a mean Kane energy of 1 eV.", "Direct absorption that is under 1 per μm, but can still matter in a thick piece, begins at the least direct gap of 2.97 eV.", "Some polarisation reaches 1 per μm at 3.02 eV, but from 3.28 to 3.98 eV none does, and only at 4.63 eV do they all. By axis, it is first reached at 4.14 eV across c and 4.61 eV along c. In between, the strongest absorption falls back to 0.00 per μm, at 3.54 eV.", "Up to 10 eV, the mean ε₂, smoothed by 0.1 eV, has peaks of 2.1 at 5.5 eV, 5.9 at 7.5 eV and 4.7 at 9.4 eV.", "Sunlight (AM1.5G) offers 2.0 mA/cm² above the band gap of 2.97 eV, of which a film 500 nm thick on a mirror, with no reflection at its front, absorbs 0.4. With only the radiative loss of a perfect absorber with that gap, a film's efficiency would be 1.0%. That is as uncertain as the absorption near the edge.", "The shift exceeds the gap that it corrects, so the strength of the absorption near the edge is uncertain. Where that absorption is strong, the index is uncertain too, even at long wavelengths. In a magnet one shift for all transitions is crude, and those within an ion's own shell, which colour many such crystals, are missing. If p, d or f levels of Tl and W form a band edge, spin–orbit coupling mixes them, which can brighten a weak or forbidden transition, though not one that parity forbids, and can shrink the spread between polarisations.", "The order of its spins splits polarisations that the given structure makes alike, so the spread of the onsets is unsure, and the birefringence may owe something to that order.", "A weaker band lies below the main absorption, and the onset at 1 per μm may be either's."]}, "run_times": {"this_property": ["HSE06 single point with band energies (24 atoms, 30 k-points, bands at 6 k-points, spin-polarised): 2.7 min on 16 vCPUs (Intel Xeon).", "r²SCAN+U single point with independent-particle optics (24 atoms, 144 k-points, 216 bands, k·p interpolation between the k-points, spin-polarised): 6.1 min on 16 vCPUs (Intel Xeon).", "r²SCAN+U single point with independent-particle optics (24 atoms, 144 k-points, 1 k-point for the optics, 63 empty bands, spin-polarised): 95 s on 16 vCPUs (Intel Xeon).", "Together these used 2.8 vCPU-hours."]}}